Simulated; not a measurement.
{"formula": "C12H16CaK2N12O16", "space_group": "C2/m", "property": "point defect", "of": {"defect": "interstitial O"}, "method": {"name": "r²SCAN+rVV10 supercell at one k-point, searched from several starting structures in PBEsol, corrected for its size, and set against HSE06's band edges", "program": "VASP 6.6.1, with our DFT code for the band edges and the permittivity, and pydefect 0.10.1 for the correction"}, "notes": ["Charges from +2 to −2 were calculated, in a supercell of 118 atoms whose images lie 10.5 Å apart. There, at one mean-value k-point, away from Γ, VASP relaxed 17 defect structures with PBEsol, and then, with r²SCAN+rVV10, the best at each charge that the defect held. A relaxation stops, often at its first step in the second functional, once it is predicted to gain under 4 meV more in the first or 8 meV in the second, and that gain is counted. One that runs out of steps may have up to 50 meV left. The size correction (after Kumagai and Oba) uses a static permittivity of 4.0 to 9.0 by axis.", "Each charge's spin was chosen at a k-point that splits degenerate levels, and in PBEsol unless another came close there, so a higher one may be the true one. Only its likeliest places were calculated, so a lower one may have been missed. Only the nearest neighbours are listed, so longer bonds may be left out.", "The remaining notes are on the crystal's structure and ground state.", "The gap in r²SCAN+rVV10 is typically 20 to 30% too narrow, by our tests."], "caution": "Some of these results are doubtful; see the notes after them.", "structure": {"cell": {"a": 10.487, "b": 16.267, "c": 6.841, "beta": 97.97}, "sites": [["K", "4i", 0.3602, 0, 0.2213], ["Ca", "2a", 0, 0, 0], ["C", "4g", 0, 0.3208, 0], ["C", "4h", 0, 0.3141, 0.5], ["C", "8j", 0.1024, 0.1832, 0.5909], ["C", "8j", 0.1032, 0.1901, 0.0906], ["O", "4g", 0, 0.3962, 0], ["O", "4h", 0, 0.3894, 0.5], ["O", "4i", 0.1058, 0, 0.3318], ["O", "4i", 0.1923, 0, 0.8579], ["O", "8j", 0.1997, 0.1476, 0.676], ["O", "8j", 0.1999, 0.1538, 0.1748], ["N", "4g", 0, 0.1489, 0], ["N", "4h", 0, 0.1414, 0.5], ["N", "8j", 0.1009, 0.2681, 0.59], ["N", "8j", 0.1005, 0.2751, 0.0911], ["H", "8j", 0.0753, 0.0482, 0.398], ["H", "8j", 0.1787, 0.2986, 0.6681], ["H", "8j", 0.1776, 0.306, 0.1687], ["H", "8j", 0.2018, 0.0487, 0.7766]], "relaxed_in": "r²SCAN+rVV10", "starting_structure": "a measured one from the Crystallography Open Database"}, "values": {"stable_charges": null, "transition_levels": null, "formation_energy_with_fermi_level_at_valence_band_top_eV": null, "formation_energy_with_fermi_level_in_mid_gap_eV": null}, "ground_state": {"method": "r²SCAN+rVV10", "program": "our DFT code", "energy_above_hull_meV_per_atom": 6, "magnetic_order": "none"}, "notes_on_the_results": {"notes": ["The band edges are HSE06's, by our DFT code, 6.2 eV apart. Aligned by the mean electrostatic potential, HSE06's valence-band top lies 0.70 eV below r²SCAN+rVV10's, and its conduction-band bottom 0.47 eV above r²SCAN+rVV10's, whose gap is 5.03 eV with the supercell's settings. Unless it is said below, a deep level stays put while those edges move, so its depth changes by that edge's shift.", "The defect's levels aren't settled, since at a charge of +2 and −2 a run didn't finish or didn't settle.", "The study goes on without counting those runs of the defect, so none of the numbers below is settled. As the Fermi level rises through the gap, the defect's charge goes from +1 to 0, then −1, then −2. (+1/0) lies 1.26 eV above the valence-band top and 4.94 eV below the conduction-band bottom. (0/−1) lies 3.03 eV above the valence-band top and 3.17 eV below the conduction-band bottom. (−1/−2) lies 4.47 eV above the valence-band top and 1.73 eV below the conduction-band bottom.", "At a charge of −2, it has 1 H at 0.97 Å, and one H atom has moved 1.3 Å towards it. At a charge of −1, with one unpaired electron and 91% of the atoms' spin on one O, it has 1 H at 1.03 Å, and one H atom has moved 1.0 Å towards it. At a charge of 0, it has 1 O at 1.45 Å. At a charge of +1, with one unpaired electron and 69% of the atoms' spin on one O, it has 1 O at 1.36 Å.", "Formation energy, not settled: 4.41 eV with the Fermi level in mid-gap (3.22 eV at the valence-band top and −0.42 eV at the conduction-band bottom), with a chemical potential, counted from the element at 0 K, of −2.25 eV for O, in equilibrium with elemental C, solid C₃H₃O₃N₃ from the Materials Project, solid NH₄CH₂O₂N from the Materials Project, solid KC₃H₂O₃N₃·H₂O and solid K₂C₃O₃N₃H. By these energies the crystal can't form from H₂, N₂ and O₂ at 1000 K and 1 bar (−0.71 eV for H, −1.03 eV for N and −1.10 eV for O), so, of the growths that its competing phases allow, the one that needs the least of those gases is taken, whether or not it is the best. Where the energy is below zero, the defect would form until it had moved the Fermi level. These energies put the crystal 4 meV per atom above its competing phases of other formulas, which is within the functional's error, so it is taken as level with them, which narrows the chemical potentials' range or fixes them.", "At a charge of 0 the defect can capture an electron from the conduction-band bottom, which frees 3.17 eV. Its luminescence isn't settled, since with the atoms held the charge of −1 didn't stay on the defect, so these numbers are only for information. The atoms then rearrange, by 8.5 amu^½ Å in mass-weighted distance, and give 3.08 eV to phonons, so the emission peaks at 0.09 eV. Of that relaxation, 0.18 eV is the correction for the cell's size, mostly for the ions' polarisation beyond it. The motion and its forces are only those within the cell. An atom moves by 1.5 Å or more, so that distance is too long if a like site lies nearer. By the forces that set off that motion, the phonons' mean energy is 29 meV, and so the Huang–Rhys factor is 107. That makes the band 0.70 eV wide at half its height in the cold, and 0.99 eV at 300 K. The two states' parabolas cross 0.00 eV up, which is the classical barrier to capture without light. Any error in HSE06's gap passes into these energies.", "At a charge of +2 and −2 at least one starting structure didn't settle, or rearranged the whole cell, and is left out."], "on_the_method": {"known_error": "This sort of defect wasn't checked systematically, but donors' levels deeper than 0.1 eV were 0.4 eV from measured ones on average, and anion vacancies' 0.6 eV; formation energies were 0.5 eV off for Schottky and Frenkel pairs, nearly all in halides, and a like calculation of neutral oxygen vacancies was 0.8 eV off."}}, "run_times": {"this_property": ["Our DFT code, r²SCAN single point, 2 runs (59 atoms): 14 s (24 k-points) and 21 s (80 k-points) on 16 vCPUs (AMD EPYC).", "Our DFT code, r²SCAN single point with band energies, 3 runs (59 atoms): from 17 s (24 k-points, bands at 32 k-points) to 23 s (36 k-points, bands at 4 k-points) on 16 vCPUs, summing to 62 s.", "Our DFT code, HSE06 single point with band energies (59 atoms, 12 k-points, bands at 3 k-points): 5.1 min on 16 vCPUs (Intel Xeon).", "Our DFT code, r²SCAN DFPT Γ-point phonons, permittivity and Born charges with their ground state (59 atoms, 24 k-points, further k-points of its own for the field's response): 4.2 min on 16 vCPUs (Intel Xeon).", "pydefect, finite-size charge corrections, 15 runs: 2 to 5 s each on 4 vCPUs, summing to 41 s.", "Its runs, timed or not, include those on the perfect crystal, and any on an element, but not those behind its hull of competing phases."]}}